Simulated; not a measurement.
{"formula": "MgZn2N2", "space_group": "P-3m1", "property": "point defect", "of": {"defect": "C on N's site"}, "method": {"name": "HSE06 supercell at one k-point, with the atoms held where r²SCAN left them after a search in PBEsol, and corrected for its size", "program": "VASP 6.6.1, with our DFT code for the band gap and the permittivities, and pydefect 0.10.1 for the correction"}, "notes": ["Charges from +1 to −1 were calculated, in a supercell of 90 atoms whose images lie 9.9 Å apart. There, at one mean-value k-point, away from Γ, VASP relaxed eight defect structures with PBEsol, and then, with r²SCAN, the best at each charge that the defect held. A relaxation stops, often at its first step in the second functional, once it is predicted to gain under 4 meV more in the first or 8 meV in the second, and that gain is counted. One that runs out of steps may have up to 50 meV left. The size correction (after Kumagai and Oba) uses a static permittivity of 18 to 59 by axis.", "Only the nearest neighbours are listed, so longer bonds may be left out."], "caution": "Some of these results are doubtful; see the notes after them.", "structure": {"cell": {"a": 3.309, "c": 5.73}, "sites": [["Mg", "1a", 0, 0, 0], ["Zn", "2d", "1/3", "2/3", 0.3476], ["N", "2d", "1/3", "2/3", 0.7665]], "relaxed_in": "r²SCAN", "starting_structure": "a calculated one from the Alexandria database"}, "values": {"host_band_gap_eV": 1.45, "stable_charges": [0, -1], "transition_levels": [{"charges": "0/-1", "above_valence_band_eV": null, "below_conduction_band_eV": null}]}, "ground_state": {"method": "r²SCAN", "program": "our DFT code", "energy_above_hull_meV_per_atom": 30, "magnetic_order": "none"}, "notes_on_the_results": {"notes": ["VASP then ran HSE06 on two of the defect's structures and on the perfect cell, with the atoms held. Those are the states that were stable in r²SCAN or might become so, and the hybrid hasn't tested any other charge. The valence-band top is the perfect cell's highest level, moved by r²SCAN's step from its k-point to the true top, and the gap of 1.5 eV is HSE06's by our DFT code.", "A carrier that is widely spread in r²SCAN isn't shown to be localised in the hybrid. In so small a cell its exchange with itself and the size correction then make its level too deep, so that isn't settled. In our tests such acceptors came out 0.15 to 0.35 eV deeper than measured.", "As the Fermi level rises through the gap, the defect's charge goes from 0 to −1. (0/−1) isn't settled, and came out 0.57 eV above the valence-band top and 0.88 eV below the conduction-band bottom. No positive state was found to be stable in the gap.", "Counting from the valence-band top, the study from r²SCAN's energies, in the same gap, has (0/−1) not settled.", "At a charge of −1, it has 4 Zn at 1.98 to 2.21 Å and 3 Mg at 2.37 Å, where N had 4 Zn at 2.02 to 2.40 Å and 3 Mg at 2.33 Å. At a charge of 0, with one unpaired electron and 51% of the atoms' spin on one C and two N, it has 4 Zn at 1.98 to 2.22 Å and 3 Mg at 2.39 to 2.43 Å, where N had 4 Zn at 2.02 to 2.40 Å and 3 Mg at 2.33 Å.", "At a charge of 0 the structure wasn't relaxed in the hybrid, and may spread the hole too far in so polar a crystal, so its level may be deeper.", "The remaining notes are on the crystal's structure and ground state.", "At its size, the gap in r²SCAN is typically 20 to 40% too narrow, by our tests, and can be under half the real one."], "on_the_method": {"known_error": "Only two deep acceptors' levels were checked, which were 0.06 and 0.13 eV deeper than measured."}}, "run_times": {"this_property": ["Our DFT code, r²SCAN single point (5 atoms, 196 k-points): 4 s on 4 vCPUs (AMD EPYC).", "Our DFT code, HSE06 single point (5 atoms, 320 k-points): 12 s on 16 vCPUs (AMD EPYC).", "Our DFT code, r²SCAN single point with band energies (5 atoms, 375 k-points, bands at 4 k-points): 5 s on 4 vCPUs (AMD EPYC).", "Our DFT code, r²SCAN DFPT Γ-point phonons, permittivity and Born charges with their ground state (5 atoms, 847 k-points, further k-points of its own for the field's response): 34 s on 4 vCPUs (Intel Xeon 6975P-C).", "pydefect, finite-size charge corrections, 14 runs: 2 to 4 s each on 4 vCPUs, summing to 35 s.", "Its runs, timed or not, include those on the perfect crystal, and the semilocal search for the defect's structures."]}}